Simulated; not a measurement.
{"material": "amorphous Zr₇₂Zn₂₈ oxide", "nominal_atomic_percent": {"O": 63.24, "Zn": 10.29, "Zr": 26.47}, "how_its_cells_were_made": "The learned potential PET-MAD-S 1.6 cooled 6 melts of about 98 atoms (starting temperature 3300 to 3900 K) at 73 to 250 K/ps, with its pressure corrected to DFT's, to 45% of their starting temperature, and then to 300 K in a few ps. VASP, in r²SCAN+rVV10 without spin, then relaxed each glass's atoms and volume at 0 K. Springs kept the hot anions from pairing. So fast a quench leaves more disorder than a real glass has, and the composition may really crystallise or unmix.", "cell": "Number 6 of 6. One cell's values scatter about the glass's.", "atoms_in_the_cell": {"O": 63, "Zn": 11, "Zr": 26}, "structure": {"method": "A learned potential's quench, last relaxed in r²SCAN+rVV10 by our DFT code.", "cubic_cell_side_angstrom": 10.826, "positions_angstrom": {"O": [[0.25, 9.29, 9.25], [1.58, 5.37, 5.19], [3.04, 3.01, 0.03], [7.13, 4.4, 4.7], [8.21, 8.16, 8.96], [5.83, 6.04, 2.9], [3.27, 4.51, 3.18], [4.89, 9.49, 2.25], [9.19, 10.33, 7.64], [5.37, 3.92, 0.61], [4.39, 8.12, 0.02], [0.79, 0.82, 10.68], [3.21, 5.57, 10.25], [10.82, 7.81, 6.19], [10.77, 9.84, 2.41], [9.05, 9.97, 4.21], [10.22, 6.31, 8.25], [8.63, 1.97, 6.24], [3.16, 7.17, 2.6], [6.56, 0.59, 7.33], [7.23, 0.17, 1.78], [9.47, 8.06, 1.01], [5.61, 2.23, 9.31], [0.32, 4.19, 7.39], [5.39, 8.69, 8.16], [3.57, 0.2, 3.89], [0.21, 0.79, 5.34], [0.47, 3.46, 10.27], [10.09, 2.24, 2.73], [2.39, 9.68, 1.23], [7.95, 0.86, 9.52], [10.21, 3.87, 4.86], [2.0, 2.33, 2.45], [8.52, 5.13, 2.55], [1.58, 9.56, 4.58], [7.38, 2.85, 1.9], [8.18, 4.45, 7.85], [5.52, 5.55, 8.46], [6.07, 10.19, 4.82], [6.07, 3.27, 6.89], [6.6, 6.54, 0.21], [3.9, 8.11, 4.86], [7.39, 9.03, 6.55], [7.37, 1.41, 4.15], [2.0, 2.58, 5.43], [8.52, 6.18, 5.87], [9.27, 5.48, 0.06], [9.64, 2.39, 8.5], [7.44, 8.12, 2.76], [3.38, 0.4, 9.54], [0.76, 4.77, 1.99], [3.82, 10.66, 6.65], [4.96, 2.38, 3.55], [6.06, 6.9, 5.43], [6.03, 10.37, 10.26], [3.14, 3.25, 8.19], [0.93, 1.16, 7.87], [0.99, 7.28, 0.74], [7.8, 3.37, 10.18], [4.84, 1.17, 1.24], [4.41, 4.88, 5.72], [9.44, 10.39, 0.24], [9.93, 6.99, 3.67]], "Zn": [[8.32, 7.23, 10.54], [2.93, 7.02, 0.69], [10.65, 8.7, 4.46], [5.33, 7.19, 9.46], [4.68, 0.86, 8.07], [10.59, 0.56, 3.53], [2.75, 4.14, 6.47], [5.75, 7.69, 1.69], [1.74, 4.66, 0.24], [0.43, 2.25, 1.18], [5.41, 3.26, 5.1]], "Zr": [[7.7, 6.48, 4.0], [5.34, 8.84, 6.12], [9.82, 4.43, 9.13], [7.12, 9.83, 8.59], [4.47, 4.12, 9.51], [1.33, 3.81, 3.77], [10.29, 6.28, 1.8], [10.01, 0.46, 9.32], [6.72, 1.58, 0.25], [8.64, 9.63, 2.13], [4.24, 6.18, 4.12], [7.49, 2.45, 8.1], [7.31, 4.66, 0.87], [5.65, 0.49, 3.2], [6.67, 5.25, 6.69], [4.21, 10.14, 0.27], [2.35, 0.45, 5.46], [2.06, 1.89, 9.4], [10.62, 2.35, 6.55], [3.88, 3.0, 1.94], [10.56, 5.74, 6.1], [8.41, 3.08, 3.69], [3.0, 9.12, 3.2], [7.91, 0.03, 5.68], [0.47, 9.29, 0.51], [9.96, 8.32, 7.9]]}}, "density": {"method": "The volume that VASP's r²SCAN+rVV10 gave after the learned potential's quench.", "known_error": "It was 4% from the measured density (root mean square) in 45 oxide glasses and dense films.", "g_per_cm3": 5.36}, "thermal_conductivity": {"method": "Calculated by the harmonic theory of Allen and Feldman, in r²SCAN+rVV10 without spin, by our plane-wave PAW DFT code. That relaxed the cell's atoms again at its volume, to 0.003 eV/Å, and found its force constants by perturbation theory, at 500 eV and Γ. They were interpolated to 4×4×4 wavevectors, with the long-ranged forces of the Born charges. A mode's diffusivity sums its couplings to the others by the heat flux, and we gave that sum's delta function a Gaussian's standard deviation of 1.1 meV, which is four spacings of the lower half of the modes. The modes have Bose–Einstein statistics, and the structure is frozen at every temperature. Anharmonicity, the long free paths of sound waves, any electrons' heat and a film's interfaces are left out.", "known_error": "It usually reads low, and it failed its check on films. For about 55 bulk oxide glasses at room temperature, it gave a median 0.8 of the measured value, and 0.65 to 1.1 for eight in ten. About a quarter of those were measured as diffusivities, which we multiplied by our own heat capacities. For 19 oxide and nitride films the median was 0.8 too, but that range was 0.5 to 1.6, and it predicted the changes between one laboratory's films no better than assuming none. In–Zn and In–Ga–Zn oxides read 0.45 to 0.75, and no oxide of Hf or Zr could be checked. Other temperatures are nearly unchecked, and the cold values can be much lower still, as Si₃N₄'s was at 100 K.", "at_300_k_w_per_m_k": 0.97, "along_x_y_and_z_at_300_k_w_per_m_k": [0.887, 0.943, 1.08], "by_temperature_w_per_m_k": {"100 K": 0.476, "150 K": 0.673, "200 K": 0.81, "250 K": 0.905, "300 K": 0.97, "400 K": 1.05, "500 K": 1.09, "600 K": 1.12}}, "dielectric_response": {"method": "Perturbation theory in r²SCAN+rVV10 by our DFT code, on a shifted 2×2×2 mesh, with the ions' part from the harmonic modes at Γ. One soft mode can dominate that part in a cell.", "known_error": "These weren't themselves checked against measurements. In 356 oxide cells both constants were a median 2% above those of a method in VASP, whose static constant erred by about 25% against measured oxides. That one was 1.6 to 1.8 times too high for five of nine films with much La or Zr, and only 0.4 to 0.6 of the four highest measured constants, those of Nb₂O₅, SrTa₂O₆, LaLuO₃ and a bismuth borate.", "electronic_dielectric_constant": 4.42, "static_dielectric_constant": 19.6, "mean_born_charges_e": {"O": -2.47, "Zn": 2.21, "Zr": 5.05}}, "notes_on_the_results": {"remarks": ["1 of the 6 melts showed Bragg peaks at first, and ended amorphous only when cooled again, faster."]}, "run_times": ["r²SCAN+rVV10 relaxation, perturbation theory with a field and Allen–Feldman sums in our DFT code (100 atoms): 640 s on 16 vCPUs (AMD EPYC)."]}